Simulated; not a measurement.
{"formula": "CeNiGe", "space_group": "P6_3/mmc", "property": "orbital make-up of the electronic states", "method": {"name": "r²SCAN, with Löwdin's projections of the states", "program": "our DFT code", "known_error": "In our tests on 61 crystals, our DFT code and VASP agreed within 0.05 eV on a centre and 1 point on a share nine times in ten, but another choice of orbitals often changes a share by 10 to 60% of itself, and typically moves a centre by 0.1 eV, or by 0.3 for an early metal's d and 0.7 for a metal's p."}, "notes": ["Our DFT code projects the states on free atoms' orbitals, made orthogonal by Löwdin's method, and our own script averages over energy, so counts and shares are approximate.", "A shell's centre is the mean energy of the middle 80% of its filled states, over all its element's atoms, and its marks are the means around their 10% and 90% points. Its count includes its share of the bonds, so a formally empty shell has one too.", "Energies are from the valence-band top, and states are counted down to −12 eV, or −17 for Ce 5d, Ge 4s and Ge 4p. A shell may have gaps between its marks, so its centre is a mean and needn't be a level. Weight in a distant band can pull a mark far out, and the centre too.", "The shares of the highest filled and the lowest empty state are means over any states that are degenerate with them. Those within 0.3 eV can differ, since a flatter band nearby can outweigh that state.", "The rest of the states lies in shells that aren't named, such as most elements' outer s, or in no orbital, as between the atoms. Most metals' empty p shells aren't projected on, so their neighbours' counts and shares take in part of that weight.", "The d shell of Ce is wide enough to take in part of the neighbours' states, so its weight in the filled states can be too high.", "These states are calculated without spin–orbit coupling, which would split Ce 4f.", "The remaining notes are on the crystal's structure and ground state.", "r²SCAN leaves the 4f electron of trivalent Ce at the Fermi level, which can make an insulator a metal. A partly filled 4f shell has several states in r²SCAN, and a calculation can end in one that is up to 0.1 eV per atom above the lowest.", "In our tests on intermetallic compounds and pnictides of trivalent Ce, HSE06 closed so narrow a gap in about half, and widened it in most others. So the gap in r²SCAN can be too wide as well as too narrow, and the crystal may be a metal.", "r²SCAN can choose the wrong magnetic order, or give one to a crystal that really has none."], "caution": "The crystal's structure or ground state is in some doubt; see the notes after the results.", "values": {"filled_shells": {"Ce 5d": {"electrons_per_atom": 2.4, "centre_eV": -2.5, "lower_mark_eV": -7.2, "upper_mark_eV": -0.4}, "Ce 4f": {"electrons_per_atom": 1.1, "centre_eV": -0.67, "lower_mark_eV": -2.2, "upper_mark_eV": -0.1}, "Ni 3d": {"electrons_per_atom": 8.8, "centre_eV": -1.86, "lower_mark_eV": -2.9, "upper_mark_eV": -0.8}, "Ge 4s": {"electrons_per_atom": 1.3, "centre_eV": -8.57, "lower_mark_eV": -9.1, "upper_mark_eV": -6.0}, "Ge 4p": {"electrons_per_atom": 3.0, "centre_eV": -2.35, "lower_mark_eV": -4.1, "upper_mark_eV": -0.4}}, "shares_within_0.3_eV_of_the_valence_band_top_percent": {"Ce 4f": 34, "Ni 3d": 25, "Ge 4p": 22, "Ce 5d": 15, "the rest": 3}, "shares_within_0.3_eV_of_the_conduction_band_bottom_percent": {"Ce 4f": 84, "Ce 5d": 8, "Ni 3d": 4, "Ge 4p": 3, "the rest": 2}, "shares_of_the_highest_filled_state_percent": {"Ce 4f": 87, "Ge 4p": 6, "Ni 3d": 4, "the rest": 3}, "shares_of_the_lowest_empty_state_percent": {"Ce 4f": 67, "Ce 5d": 14, "Ni 3d": 8, "Ge 4p": 6, "the rest": 5}}, "structure": {"cell": {"a": 4.168, "c": 7.641}, "sites": [["Ce", "2a", 0, 0, 0], ["Ni", "2c", "1/3", "2/3", 0.25], ["Ge", "2d", "1/3", "2/3", 0.75]], "relaxed_in": "r²SCAN", "starting_structure": "a calculated one from the Materials Project"}, "ground_state": {"method": "r²SCAN", "program": "our DFT code", "energy_above_hull_meV_per_atom": 0, "magnetic_order": "antiferromagnetic", "kind_of_order_is_decided_in_this_method": false}, "notes_on_the_results": {"notes": ["The remaining notes are on the crystal's structure and ground state.", "The magnetic order is undecided, since the lowest states are too close to rank with confidence. Only some starts reach its moments, and DFT often gives such a metal moments that the real one lacks, so this one's may not be real."]}, "run_times": {"this_property": ["Our DFT code, r²SCAN single point with density of states (12 atoms, 225 k-points, 832-point k-mesh for the density of states, spin-polarised): 54 s on 16 vCPUs (AMD EPYC)."]}}